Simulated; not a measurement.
{"formula": "Ba2Au3ZnGe4", "space_group": "P-4m2", "property": "plasma frequency and Fermi velocity", "method": {"name": "r²SCAN", "program": "The DFT code and BoltzTraP2 26.3.1", "known_error": "In our tests on 28 metals, its plasma frequencies missed the measured ones by 13% in the median and were mostly too high, most of all in the magnets Fe and FeSn, at 1.7 and 2.6 times the measured."}, "notes": ["BoltzTraP2 interpolated the bands from 594 irreducible k-points. The sums over the Fermi surface are at 300 K, without spin–orbit coupling. The plasma frequency is Drude's, unscreened. All electrons are taken to have one mean free path λ, which isn't calculated. Correlations that make electrons heavier are left out."], "structure": {"cell": {"a": 4.569, "c": 10.776}, "sites": [["Ba", "2g", 0, 0.5, 0.2491], ["Au", "1a", 0, 0, 0], ["Au", "2g", 0, 0.5, 0.6251], ["Zn", "1b", 0.5, 0.5, 0], ["Ge", "1c", 0.5, 0.5, 0.5], ["Ge", "1d", 0, 0, 0.5], ["Ge", "2g", 0, 0.5, 0.8715]], "relaxed_in": "r²SCAN", "starting_structure": "a calculated one from the Alexandria database"}, "values": {"plasma_frequency_eV": 4.39, "rms_fermi_velocity_1e5_m_per_s": 6.77, "resistivity_times_mean_free_path_1e-16_ohm_m2": 18.2, "lowest_plasma_frequency_eV": 2.75, "highest_plasma_frequency_eV": 5.01, "resistivity_times_mean_free_path_along_best_axis_1e-16_ohm_m2": 14.1, "resistivity_times_mean_free_path_along_worst_axis_1e-16_ohm_m2": 43.6}, "ground_state": {"method": "r²SCAN", "program": "dft", "energy_above_hull_meV_per_atom": 20, "magnetic_order": "none"}, "notes_on_the_results": {"notes": ["The plasma frequency is 5.01 eV in the ab plane and 2.75 along c, with a root mean square of 4.39. On their own k-mesh, these sums have 0.36 states per eV and atom at the Fermi level.", "The resistivity times λ is 14.1 × 10⁻¹⁶ Ω m² in the ab plane and 43.6 along c, with a harmonic mean of 18.2."]}, "run_times": {"this_property": ["r²SCAN single point with band energies (10 atoms, 196 k-points, bands at 40 k-points): 33 s on 4 vCPUs (AMD EPYC).", "r²SCAN single point with band energies, 6 runs (10 atoms, 196 k-points): from 17 s (bands at 105 k-points) to 45 s (bands at 320 k-points) on 16 vCPUs (AMD EPYC), summing to 3.0 min.", "BoltzTraP2, band interpolation and Boltzmann transport, 4 runs (10 atoms, 5 bands): from 5 s (40 irreducible k-points) to 8 s (594 irreducible k-points) on 4 vCPUs (Intel Xeon), summing to 26 s.", "Together these used 52 vCPU-minutes."]}}